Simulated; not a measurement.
{"formula": "RbIn3S5", "space_group": "P2/m", "property": "refractive index and optical absorption", "method": {"name": "r²SCAN+rVV10 by independent particles, moved to HSE06's gap, without excitons, local fields, phonons or spin–orbit coupling", "program": "dft", "known_error": "In our tests on 54 crystals with direct gaps over 1.2 eV, it missed the refractive index measured below the gap by 3% on average, while Abbe numbers were about a quarter too high, and absorption near the edge was often only half the measured."}, "notes": ["The onsets share the error of HSE06's gap. In our tests on 150 semiconductors to which it gave 1 to 4 eV, HSE06 missed the measured gap by 0.3 eV on average, and was up to about 1 eV too narrow in ionic ones.", "Coordinates of k are in the reciprocal axes of the conventional cell.", "The remaining notes are on the crystal's structure and ground state.", "The gap in r²SCAN+rVV10 is typically 20 to 30% too narrow, by our tests."], "structure": {"cell": {"a": 12.337, "b": 3.786, "c": 15.347, "beta": 112.49}, "sites": [["Rb", "1a", 0, 0, 0], ["Rb", "2n", 0.3628, 0.5, 0.5733], ["In", "1f", 0, 0.5, 0.5], ["In", "2m", 0.0202, 0, 0.7145], ["In", "2m", 0.3821, 0, 0.0697], ["In", "2n", 0.2778, 0.5, 0.273], ["In", "2n", 0.3251, 0.5, 0.8337], ["S", "1e", 0.5, 0.5, 0], ["S", "2m", 0.1188, 0, 0.4578], ["S", "2m", 0.2289, 0, 0.897], ["S", "2m", 0.3767, 0, 0.3735], ["S", "2m", 0.434, 0, 0.7812], ["S", "2n", 0.0586, 0.5, 0.2107], ["S", "2n", 0.1439, 0.5, 0.6782], ["S", "2n", 0.2667, 0.5, 0.1069]], "relaxed_in": "r²SCAN+rVV10", "starting_structure": "a calculated one from the Materials Project"}, "values": {"refractive_index_at_long_wavelengths": 2.4, "electronic_permittivity": 5.78, "refractive_index_at_589_nm": 2.56, "refractive_index_at_589_nm_by_polarisation": {"at 21° from a": 2.52, "along b": 2.55, "at 44° from c": 2.6}, "birefringence_at_long_wavelengths": 0.071, "birefringence_at_589_nm": 0.078, "abbe_number": null, "onset_of_direct_absorption_at_1_per_μm_eV": 2.65, "onset_above_band_gap_eV": 0.54, "onset_of_direct_absorption_at_10_per_μm_eV": 3.61, "direct_absorption_at_589_nm_per_μm": 0, "efficiency_of_an_ideal_solar_cell_0.5_μm_thick_by_direct_absorption_percent": 9.2}, "ground_state": {"method": "r²SCAN+rVV10", "program": "dft", "energy_above_hull_meV_per_atom": 0, "magnetic_order": "none"}, "notes_on_the_results": {"notes": ["Every transition is moved up by 0.51 eV, which makes the least direct gap 2.11 eV, as in HSE06. That is also its band gap.", "The transition across r²SCAN+rVV10's least direct gap, at the zone-boundary point k = (0.5, 0.5, −0.5), is forbidden or nearly so: its Kane energy 2|p|²/m is under 0.01 eV. The first transition at that point whose mean Kane energy is 1 eV or more lies 1.76 eV higher.", "Direct absorption that is under 1 per μm, but can still matter in a thick piece, begins at the least direct gap of 2.11 eV.", "Some polarisation reaches 1 per μm at 2.50 eV, and at 2.70 eV all of them do, a spread of 0.20 eV. The first polarisation lies at 26° from a and the last along b, 90° apart.", "Up to 9 eV, the mean ε₂, smoothed, has a peak of 8.7 at 6.4 eV.", "The mean index rises by 0.1548 from 656 to 486 nm, for an Abbe number of 10.1, which doesn't count, since the crystal absorbs at or near those wavelengths.", "Sunlight (AM1.5G) offers 12.3 mA/cm² above the band gap of 2.11 eV, of which a film 500 nm thick on a mirror, with no reflection at its front, absorbs 5.6. With only the radiative loss of a perfect absorber with that gap, a film's efficiency would be 9.2%."]}, "run_times": {"this_property": ["HSE06 single point with band energies (27 atoms, 18 k-points, bands at 6 k-points): 60 s on 32 vCPUs (AMD EPYC).", "r²SCAN+rVV10 single point with independent-particle optics, 2 runs (27 atoms, 24 k-points): 27 s (1 k-point for the optics, 47 empty bands) and 8.0 min (121 empty bands) on 16 vCPUs (AMD EPYC).", "Together these used 2.8 vCPU-hours."]}}